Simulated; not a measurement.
{"formula": "Ca3Ge2P4", "space_group": "P2_1/c", "property": "infrared spectrum", "method": {"name": "r²SCAN, from the harmonic vibrations at Γ and the Born charges", "program": "dft", "known_error": "In our tests of r²SCAN on 200 measured infrared and Raman lines of 41 crystals, half of the frequencies were within 1.6% and nine in ten within 7%, soft ones worst, but no intensity was compared with a measurement."}, "notes": ["By symmetry, the optical modes are 27Ag + 27Bg, seen in Raman spectra alone; and 26Au + 25Bu, seen in infrared spectra alone.", "Only a few kinds of bond are examined in naming a mode's motion, so it may also stretch others.", "The lines are at their harmonic, transverse frequencies. Stability away from Γ wasn't calculated. Intensities are areas, averaged over directions and for a mole of the formula as it's written. A relative one has the largest as 100, and is null where symmetry forbids the line. Brackets give the direction of the field that is absorbed. Only the main shares of the kinetic energy are given."], "caution": "Some of these results are doubtful; see the notes after them.", "values": {"infrared_active_lines": 51, "strongest_line_cm-1": 244, "its_intensity_km_per_mol": 579, "total_intensity_km_per_mol": 4756, "highest_polar_longitudinal_frequency_cm-1": 395, "lines": [{"frequency_cm-1": 57, "symmetry": "Ag", "relative_intensity": null, "raman_active": true, "kinetic_energy": "Ge 52%, P 28%, Ca 19%"}, {"frequency_cm-1": 67, "symmetry": "Au (∥ b)", "relative_intensity": 0, "raman_active": false, "kinetic_energy": "Ca 43%, P 34%, Ge 23%"}, {"frequency_cm-1": 70, "symmetry": "Ag", "relative_intensity": null, "raman_active": true, "kinetic_energy": "Ge 54%, P 32%"}, {"frequency_cm-1": 78, "symmetry": "Au (∥ b)", "relative_intensity": 0, "raman_active": false, "kinetic_energy": "Ca 51%, P 27%, Ge 23%"}, {"frequency_cm-1": 90, "symmetry": "Bg", "relative_intensity": null, "raman_active": true, "kinetic_energy": "Ge 70%, P 21%"}, {"frequency_cm-1": 99, "symmetry": "Ag", "relative_intensity": null, "raman_active": true, "kinetic_energy": "Ge 62%, Ca 20%, P 18%"}, {"frequency_cm-1": 101, "symmetry": "Bg", "relative_intensity": null, "raman_active": true, "kinetic_energy": "Ge 52%, P 27%, Ca 21%"}, {"frequency_cm-1": 106, "symmetry": "Bu (⊥ b)", "relative_intensity": 0, "raman_active": false, "kinetic_energy": "Ge 51%, P 29%, Ca 20%"}, {"frequency_cm-1": 109, "symmetry": "Bu (⊥ b)", "relative_intensity": 2, "raman_active": false, "kinetic_energy": "Ge 48%, Ca 27%, P 26%"}, {"frequency_cm-1": 110, "symmetry": "Bg", "relative_intensity": null, "raman_active": true, "kinetic_energy": "Ca 46%, Ge 28%, P 25%"}, {"frequency_cm-1": 113, "symmetry": "Au (∥ b)", "relative_intensity": 0, "raman_active": false, "kinetic_energy": "Ge 53%, P 25%, Ca 21%"}, {"frequency_cm-1": 115, "symmetry": "Bu (⊥ b)", "relative_intensity": 3, "raman_active": false, "kinetic_energy": "Ge 48%, Ca 35%, P 17%"}, {"frequency_cm-1": 119, "symmetry": "Ag", "relative_intensity": null, "raman_active": true, "kinetic_energy": "Ca 50%, Ge 30%, P 20%"}, {"frequency_cm-1": 121, "symmetry": "Bu (⊥ b)", "relative_intensity": 0, "raman_active": false, "kinetic_energy": "Ca 45%, P 28%, Ge 26%"}, {"frequency_cm-1": 124, "symmetry": "Bg", "relative_intensity": null, "raman_active": true, "kinetic_energy": "Ge 63%, P 24%"}, {"frequency_cm-1": 126, "symmetry": "Ag", "relative_intensity": null, "raman_active": true, "kinetic_energy": "Ge 54%, Ca 23%, P 22%"}, {"frequency_cm-1": 127, "symmetry": "Au (∥ b)", "relative_intensity": 0, "raman_active": false, "kinetic_energy": "Ca 47%, Ge 33%, P 20%"}, {"frequency_cm-1": 129, "symmetry": "Bg", "relative_intensity": null, "raman_active": true, "kinetic_energy": "Ca 62%, P 22%, Ge 16%"}, {"frequency_cm-1": 131, "symmetry": "Bg", "relative_intensity": null, "raman_active": true, "kinetic_energy": "Ca 68%, Ge 17%, P 15%"}, {"frequency_cm-1": 132, "symmetry": "Ag", "relative_intensity": null, "raman_active": true, "kinetic_energy": "Ca 65%, Ge 20%"}, {"frequency_cm-1": 134, "symmetry": "Au (∥ b)", "relative_intensity": 0, "raman_active": false, "kinetic_energy": "Ca 48%, P 28%, Ge 23%"}, {"frequency_cm-1": 134, "symmetry": "Bu (⊥ b)", "relative_intensity": 6, "raman_active": false, "kinetic_energy": "Ca 59%, P 21%, Ge 20%"}, {"frequency_cm-1": 136, "symmetry": "Ag", "relative_intensity": null, "raman_active": true, "kinetic_energy": "Ca 56%, Ge 24%, P 20%"}, {"frequency_cm-1": 138, "symmetry": "Bg", "relative_intensity": null, "raman_active": true, "kinetic_energy": "Ca 45%, Ge 35%, P 20%"}, {"frequency_cm-1": 139, "symmetry": "Ag", "relative_intensity": null, "raman_active": true, "kinetic_energy": "Ca 63%, P 22%"}, {"frequency_cm-1": 139, "symmetry": "Bu (⊥ b)", "relative_intensity": 5, "raman_active": false, "kinetic_energy": "Ca 80%"}, {"frequency_cm-1": 139, "symmetry": "Au (∥ b)", "relative_intensity": 0, "raman_active": false, "kinetic_energy": "Ca 47%, Ge 37%, P 16%"}, {"frequency_cm-1": 142, "symmetry": "Au (∥ b)", "relative_intensity": 1, "raman_active": false, "kinetic_energy": "Ca 75%"}, {"frequency_cm-1": 148, "symmetry": "Bg", "relative_intensity": null, "raman_active": true, "kinetic_energy": "Ca 86%"}, {"frequency_cm-1": 148, "symmetry": "Ag", "relative_intensity": null, "raman_active": true, "kinetic_energy": "Ca 76%, P 20%"}, {"frequency_cm-1": 149, "symmetry": "Bu (⊥ b)", "relative_intensity": 12, "raman_active": false, "kinetic_energy": "Ca 48%, Ge 38%"}, {"frequency_cm-1": 151, "symmetry": "Bg", "relative_intensity": null, "raman_active": true, "kinetic_energy": "Ca 71%, P 18%"}, {"frequency_cm-1": 152, "symmetry": "Ag", "relative_intensity": null, "raman_active": true, "kinetic_energy": "Ca 77%, P 17%"}, {"frequency_cm-1": 153, "symmetry": "Au (∥ b)", "relative_intensity": 0, "raman_active": false, "kinetic_energy": "Ca 81%"}, {"frequency_cm-1": 154, "symmetry": "Bg", "relative_intensity": null, "raman_active": true, "kinetic_energy": "Ca 66%, P 24%"}, {"frequency_cm-1": 155, "symmetry": "Bu (⊥ b)", "relative_intensity": 5, "raman_active": false, "kinetic_energy": "Ca 74%"}, {"frequency_cm-1": 155, "symmetry": "Au (∥ b)", "relative_intensity": 0, "raman_active": false, "kinetic_energy": "Ca 45%, Ge 41%"}, {"frequency_cm-1": 156, "symmetry": "Bu (⊥ b)", "relative_intensity": 3, "raman_active": false, "kinetic_energy": "Ca 82%"}, {"frequency_cm-1": 157, "symmetry": "Ag", "relative_intensity": null, "raman_active": true, "kinetic_energy": "Ca 65%, Ge 28%"}, {"frequency_cm-1": 158, "symmetry": "Bg", "relative_intensity": null, "raman_active": true, "kinetic_energy": "Ca 88%"}, {"frequency_cm-1": 165, "symmetry": "Au (∥ b)", "relative_intensity": 0, "raman_active": false, "kinetic_energy": "Ca 55%, Ge 31%"}, {"frequency_cm-1": 173, "symmetry": "Bu (⊥ b)", "relative_intensity": 8, "raman_active": false, "kinetic_energy": "Ca 56%, P 32%"}, {"frequency_cm-1": 177, "symmetry": "Ag", "relative_intensity": null, "raman_active": true, "kinetic_energy": "Ca 76%"}, {"frequency_cm-1": 179, "symmetry": "Bu (⊥ b)", "relative_intensity": 20, "raman_active": false, "kinetic_energy": "Ca 48%, P 30%, Ge 23%"}, {"frequency_cm-1": 182, "symmetry": "Au (∥ b)", "relative_intensity": 3, "raman_active": false, "kinetic_energy": "Ca 60%, Ge 25%, P 16%"}, {"frequency_cm-1": 185, "symmetry": "Bg", "relative_intensity": null, "raman_active": true, "kinetic_energy": "Ca 53%, P 45%"}, {"frequency_cm-1": 187, "symmetry": "Bg", "relative_intensity": null, "raman_active": true, "kinetic_energy": "Ca 48%, P 28%, Ge 24%"}, {"frequency_cm-1": 190, "symmetry": "Au (∥ b)", "relative_intensity": 42, "raman_active": false, "kinetic_energy": "Ca 66%, P 19%, Ge 15%"}, {"frequency_cm-1": 191, "symmetry": "Bu (⊥ b)", "relative_intensity": 4, "raman_active": false, "kinetic_energy": "Ca 49%, P 49%"}, {"frequency_cm-1": 195, "symmetry": "Bg", "relative_intensity": null, "raman_active": true, "kinetic_energy": "Ge 39%, Ca 34%, P 27%"}, {"frequency_cm-1": 196, "symmetry": "Ag", "relative_intensity": null, "raman_active": true, "kinetic_energy": "Ca 65%, P 28%"}, {"frequency_cm-1": 201, "symmetry": "Au (∥ b)", "relative_intensity": 0, "raman_active": false, "kinetic_energy": "P 78%, Ca 18%"}, {"frequency_cm-1": 203, "symmetry": "Ag", "relative_intensity": null, "raman_active": true, "kinetic_energy": "P 69%, Ca 23%"}, {"frequency_cm-1": 208, "symmetry": "Au (∥ b)", "relative_intensity": 9, "raman_active": false, "kinetic_energy": "P 76%, Ca 23%"}, {"frequency_cm-1": 213, "symmetry": "Bu (⊥ b)", "relative_intensity": 2, "raman_active": false, "kinetic_energy": "P 85%"}, {"frequency_cm-1": 215, "symmetry": "Ag", "relative_intensity": null, "raman_active": true, "kinetic_energy": "Ca 70%, P 28%"}, {"frequency_cm-1": 216, "symmetry": "Bg", "relative_intensity": null, "raman_active": true, "kinetic_energy": "P 87%"}, {"frequency_cm-1": 217, "symmetry": "Ag", "relative_intensity": null, "raman_active": true, "kinetic_energy": "P 73%, Ca 25%"}, {"frequency_cm-1": 221, "symmetry": "Bu (⊥ b)", "relative_intensity": 70, "raman_active": false, "kinetic_energy": "Ca 52%, P 45%"}, {"frequency_cm-1": 225, "symmetry": "Au (∥ b)", "relative_intensity": 0, "raman_active": false, "kinetic_energy": "Ca 55%, P 36%"}, {"frequency_cm-1": 227, "symmetry": "Bg", "relative_intensity": null, "raman_active": true, "kinetic_energy": "Ca 56%, P 39%"}, {"frequency_cm-1": 228, "symmetry": "Ag", "relative_intensity": null, "raman_active": true, "kinetic_energy": "P 82%"}, {"frequency_cm-1": 231, "symmetry": "Bu (⊥ b)", "relative_intensity": 27, "raman_active": false, "kinetic_energy": "P 59%, Ca 36%"}, {"frequency_cm-1": 235, "symmetry": "Au (∥ b)", "relative_intensity": 9, "raman_active": false, "kinetic_energy": "P 72%, Ca 25%"}, {"frequency_cm-1": 237, "symmetry": "Au (∥ b)", "relative_intensity": 5, "raman_active": false, "kinetic_energy": "P 60%, Ca 37%"}, {"frequency_cm-1": 238, "symmetry": "Bg", "relative_intensity": null, "raman_active": true, "kinetic_energy": "P 67%, Ca 30%"}, {"frequency_cm-1": 239, "symmetry": "Ag", "relative_intensity": null, "raman_active": true, "kinetic_energy": "P 68%, Ca 32%"}, {"frequency_cm-1": 240, "symmetry": "Bu (⊥ b)", "relative_intensity": 5, "raman_active": false, "kinetic_energy": "P 58%, Ca 40%"}, {"frequency_cm-1": 240, "symmetry": "Bg", "relative_intensity": null, "raman_active": true, "kinetic_energy": "P 72%, Ca 23%"}, {"frequency_cm-1": 244, "symmetry": "Au (∥ b)", "relative_intensity": 100, "raman_active": false, "kinetic_energy": "P 61%, Ca 32%"}, {"frequency_cm-1": 250, "symmetry": "Bu (⊥ b)", "relative_intensity": 92, "raman_active": false, "kinetic_energy": "P 59%, Ca 36%"}, {"frequency_cm-1": 252, "symmetry": "Au (∥ b)", "relative_intensity": 26, "raman_active": false, "kinetic_energy": "P 66%, Ca 32%"}, {"frequency_cm-1": 253, "symmetry": "Ag", "relative_intensity": null, "raman_active": true, "kinetic_energy": "P 58%, Ca 35%"}, {"frequency_cm-1": 254, "symmetry": "Bg", "relative_intensity": null, "raman_active": true, "kinetic_energy": "P 65%, Ca 33%"}, {"frequency_cm-1": 261, "symmetry": "Bg", "relative_intensity": null, "raman_active": true, "kinetic_energy": "P 60%, Ca 21%, Ge 19%"}, {"frequency_cm-1": 261, "symmetry": "Ag", "relative_intensity": null, "raman_active": true, "kinetic_energy": "P 51%, Ge 34%"}, {"frequency_cm-1": 268, "symmetry": "Ag", "relative_intensity": null, "raman_active": true, "kinetic_energy": "P 57%, Ge 33%"}, {"frequency_cm-1": 269, "symmetry": "Bu (⊥ b)", "relative_intensity": 20, "raman_active": false, "kinetic_energy": "Ge 66%, P 30%", "motion": "stretches Ge–Ge"}, {"frequency_cm-1": 279, "symmetry": "Au (∥ b)", "relative_intensity": 9, "raman_active": false, "kinetic_energy": "Ge 60%, P 37%", "motion": "stretches Ge–Ge"}, {"frequency_cm-1": 283, "symmetry": "Bu (⊥ b)", "relative_intensity": 19, "raman_active": false, "kinetic_energy": "P 71%, Ca 25%"}, {"frequency_cm-1": 286, "symmetry": "Bg", "relative_intensity": null, "raman_active": true, "kinetic_energy": "P 46%, Ge 46%"}, {"frequency_cm-1": 303, "symmetry": "Au (∥ b)", "relative_intensity": 6, "raman_active": false, "kinetic_energy": "P 76%, Ge 23%", "motion": "stretches Ge–P"}, {"frequency_cm-1": 305, "symmetry": "Ag", "relative_intensity": null, "raman_active": true, "kinetic_energy": "P 82%", "motion": "stretches Ge–P"}, {"frequency_cm-1": 305, "symmetry": "Bu (⊥ b)", "relative_intensity": 20, "raman_active": false, "kinetic_energy": "P 85%", "motion": "stretches Ge–P"}, {"frequency_cm-1": 305, "symmetry": "Bg", "relative_intensity": null, "raman_active": true, "kinetic_energy": "P 77%, Ge 20%", "motion": "stretches Ge–P"}, {"frequency_cm-1": 318, "symmetry": "Ag", "relative_intensity": null, "raman_active": true, "kinetic_energy": "P 79%, Ge 21%", "motion": "stretches Ge–P"}, {"frequency_cm-1": 318, "symmetry": "Bu (⊥ b)", "relative_intensity": 47, "raman_active": false, "kinetic_energy": "P 78%, Ge 21%", "motion": "stretches Ge–P"}, {"frequency_cm-1": 320, "symmetry": "Ag", "relative_intensity": null, "raman_active": true, "kinetic_energy": "P 77%, Ge 22%", "motion": "stretches Ge–P"}, {"frequency_cm-1": 320, "symmetry": "Au (∥ b)", "relative_intensity": 5, "raman_active": false, "kinetic_energy": "P 84%, Ge 15%", "motion": "stretches Ge–P"}, {"frequency_cm-1": 320, "symmetry": "Bg", "relative_intensity": null, "raman_active": true, "kinetic_energy": "P 84%, Ge 15%", "motion": "stretches Ge–P"}, {"frequency_cm-1": 322, "symmetry": "Bu (⊥ b)", "relative_intensity": 12, "raman_active": false, "kinetic_energy": "P 75%, Ge 24%", "motion": "stretches Ge–P"}, {"frequency_cm-1": 325, "symmetry": "Au (∥ b)", "relative_intensity": 4, "raman_active": false, "kinetic_energy": "P 73%, Ge 27%", "motion": "stretches Ge–P"}, {"frequency_cm-1": 328, "symmetry": "Bg", "relative_intensity": null, "raman_active": true, "kinetic_energy": "P 72%, Ge 26%", "motion": "stretches Ge–P"}, {"frequency_cm-1": 336, "symmetry": "Au (∥ b)", "relative_intensity": 32, "raman_active": false, "kinetic_energy": "P 73%, Ge 27%", "motion": "stretches Ge–P"}, {"frequency_cm-1": 343, "symmetry": "Bu (⊥ b)", "relative_intensity": 68, "raman_active": false, "kinetic_energy": "P 68%, Ge 31%", "motion": "stretches Ge–P"}, {"frequency_cm-1": 344, "symmetry": "Ag", "relative_intensity": null, "raman_active": true, "kinetic_energy": "P 72%, Ge 27%", "motion": "stretches Ge–P"}, {"frequency_cm-1": 345, "symmetry": "Bg", "relative_intensity": null, "raman_active": true, "kinetic_energy": "P 70%, Ge 28%", "motion": "stretches Ge–P"}, {"frequency_cm-1": 351, "symmetry": "Au (∥ b)", "relative_intensity": 6, "raman_active": false, "kinetic_energy": "P 75%, Ge 23%", "motion": "stretches Ge–P"}, {"frequency_cm-1": 354, "symmetry": "Bg", "relative_intensity": null, "raman_active": true, "kinetic_energy": "P 74%, Ge 24%", "motion": "stretches Ge–P"}, {"frequency_cm-1": 355, "symmetry": "Bu (⊥ b)", "relative_intensity": 73, "raman_active": false, "kinetic_energy": "P 72%, Ge 26%", "motion": "stretches Ge–P"}, {"frequency_cm-1": 356, "symmetry": "Ag", "relative_intensity": null, "raman_active": true, "kinetic_energy": "P 71%, Ge 28%", "motion": "stretches Ge–P"}, {"frequency_cm-1": 364, "symmetry": "Au (∥ b)", "relative_intensity": 11, "raman_active": false, "kinetic_energy": "P 71%, Ge 28%", "motion": "stretches Ge–P"}, {"frequency_cm-1": 369, "symmetry": "Ag", "relative_intensity": null, "raman_active": true, "kinetic_energy": "P 74%, Ge 25%", "motion": "stretches Ge–P"}, {"frequency_cm-1": 370, "symmetry": "Bg", "relative_intensity": null, "raman_active": true, "kinetic_energy": "P 73%, Ge 26%", "motion": "stretches Ge–P"}, {"frequency_cm-1": 371, "symmetry": "Bu (⊥ b)", "relative_intensity": 30, "raman_active": false, "kinetic_energy": "P 75%, Ge 21%", "motion": "stretches Ge–P"}]}, "structure": {"cell": {"a": 7.127, "b": 17.474, "c": 7.056, "beta": 111.73}, "sites": [["Ca", "4e", 0.2157, 0.1831, 0.0117], ["Ca", "4e", 0.2571, 0.0607, 0.5115], ["Ca", "4e", 0.2622, 0.5596, 0.5043], ["Ge", "4e", 0.2092, 0.6259, 0.0303], ["Ge", "4e", 0.3187, 0.742, 0.9158], ["P", "4e", 0.0049, 0.5592, 0.7502], ["P", "4e", 0.0367, 0.6852, 0.224], ["P", "4e", 0.4905, 0.1974, 0.7731], ["P", "4e", 0.4998, 0.5661, 0.2448]], "relaxed_in": "r²SCAN", "starting_structure": "a measured one from the Crystallography Open Database"}, "ground_state": {"method": "r²SCAN", "program": "dft", "energy_above_hull_meV_per_atom": 0, "magnetic_order": "none"}, "notes_on_the_results": {"notes": ["The second strongest line, at 250 cm⁻¹, is 92% as strong as the strongest, so a small error could make them change places.", "The Born charges, as means over directions and each element's atoms, are 2.44 for Ca, 1.89 for Ge and −2.78 for P. A line's dipole needn't follow from the mean Born charges, since their principal values run from 1.71 to 3.14 for Ca, from 0.82 to 2.88 for Ge and from −3.85 to −1.78 for P.", "The remaining notes are on the crystal's structure and ground state.", "At its size, the gap in r²SCAN is typically 20 to 40% too narrow, by our tests, and can be under half the real one."]}, "run_times": {"this_property": ["r²SCAN DFPT Γ-point phonons, permittivity and Born charges with their ground state (36 atoms, 30 k-points, further k-points of its own for the field's response): 10 min on 16 vCPUs (AMD EPYC)."]}}